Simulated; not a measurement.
{"formula": "Hf3Ni2Zn3", "space_group": "P-62m", "property": "electric field gradients and quadrupole couplings", "method": {"name": "r²SCAN", "program": "our DFT code", "known_error": "In our tests on 74 crystals, 83 quadrupole couplings of various elements lay typically 10% from the measured ones, and within 25% four times in five, though small ones can be far off."}, "notes": ["The gradients are for atoms at rest. Vzz is the tensor's principal value of largest size. A coupling is the size of eQVzz/h, for the isotope's tabulated quadrupole moment Q (Stone, IAEA, INDC(NDS)-0833, 2021).", "Spin–orbit coupling is left out, which can move the gradients at and beside Hf. In our tests it moved some heavy elements' by next to nothing, and Bi's in Bi₂Se₃ by over half.", "The gradient at Ni is less sure than the known error says. In our repeats of gradients over 0.3 × 10²¹ V/m² that passed our other checks, our DFT code's and VASP's sizes differed by over a quarter at 17 of 48 sites of Ni and 12 of 44 of Ir, against 4% of all others."], "caution": "Some of these results are doubtful; see the notes after them.", "values": {"sites": {"Hf": {"Vzz_1e21_V_per_m2": 20.7, "asymmetry": 0.41, "isotope": "177Hf", "quadrupole_coupling_size_MHz": 1686, "highest_NQR_line_MHz": 355}, "Ni": {"Vzz_1e21_V_per_m2": 4.64, "asymmetry": 0.0, "isotope": "61Ni", "quadrupole_coupling_size_MHz": 18.2, "highest_NQR_line_MHz": 9.09}, "Zn": {"Vzz_1e21_V_per_m2": -4.23, "asymmetry": 0.98, "isotope": "67Zn", "quadrupole_coupling_size_MHz": 12.5, "highest_NQR_line_MHz": 3.31}}}, "structure": {"cell": {"a": 6.697, "c": 3.341}, "sites": [["Hf", "3f", 0.4161, 0, 0], ["Ni", "2d", "1/3", "2/3", 0.5], ["Zn", "3g", 0.7695, 0, 0.5]], "relaxed_in": "r²SCAN", "starting_structure": "a calculated one from the Alexandria database"}, "ground_state": {"method": "r²SCAN", "program": "our DFT code", "energy_above_hull_meV_per_atom": 39, "magnetic_order": "none"}, "notes_on_the_results": {"notes": ["At Hf and Ni, a coarser mesh of k-points may change the gradient by up to a quarter, or by 0.04 × 10²¹ V/m² where it is small.", "Where the asymmetry is near 1, Vzz's sign and axis say little."]}, "run_times": {"this_property": ["Our DFT code, r²SCAN single point with electric field gradients (8 atoms, 3,456 k-points): 32 s on 16 vCPUs (AMD EPYC).", "Our DFT code, r²SCAN single point with electric field gradients (8 atoms, 1,900 k-points): 74 s on 4 vCPUs (AMD EPYC).", "Together these used 13 vCPU-minutes."]}}